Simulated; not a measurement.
{"formula": "TmMnGe", "space_group": "P-62m", "property": "orbital make-up of the electronic states", "method": {"name": "r²SCAN, with Löwdin's projections of the states", "program": "our DFT code", "known_error": "In our tests on 61 crystals, our DFT code and VASP agreed within 0.05 eV on a centre and 1 point on a share nine times in ten, but another choice of orbitals often changes a share by 10 to 60% of itself, and typically moves a centre by 0.1 eV, or by 0.3 for an early metal's d and 0.7 for a metal's p."}, "notes": ["Our DFT code projects the states on free atoms' orbitals, made orthogonal by Löwdin's method, and our own script averages over energy, so counts and shares are approximate.", "A shell's centre is the mean energy of the middle 80% of its filled states, over all its element's atoms, and its marks are the means around their 10% and 90% points. Its count includes its share of the bonds, so a formally empty shell has one too.", "Energies are from the Fermi level, and states are counted down to −12 eV, or −17 for Tm 5d, Ge 4s and Ge 4p. A shell may have gaps between its marks, so its centre is a mean and needn't be a level. Weight in a distant band can pull a mark far out, and the centre too.", "Densities of states are of both spins, and are converged to about 5%, except beside narrow peaks and in dips. Those at the Fermi level are averaged over about 0.1 eV, so beside a steep edge they take in its tail.", "The rest of the states lies in shells that aren't named, such as most elements' outer s, or in no orbital, as between the atoms. Most metals' empty p shells aren't projected on, so their neighbours' counts and shares take in part of that weight.", "The d shell of Tm is wide enough to take in part of the neighbours' states, so its weight in the filled states and at the Fermi level can be too high.", "The remaining notes are on the crystal's structure and ground state.", "A real form can lie above another if it is made at high pressure or temperature. DFT can also misrank two forms, as r²SCAN puts rutile above anatase, and hcp Co above bcc.", "Tm is calculated as trivalent, with its 4f electrons held in the core, so their moment and levels are left out. Its PAW file is pslibrary's, regenerated with an added f projector that was set by agreement with VASP.", "r²SCAN can give a metal moments that are too large, or that the real one lacks, and can choose the wrong order.", "r²SCAN's large moments on Mn made several metals' volumes over 5% too large in our tests."], "caution": "The crystal's structure or ground state is in some doubt; see the notes after the results.", "structure": {"cell": {"a": 6.958, "c": 4.096}, "sites": [["Tm", "3f", 0.416, 0, 0], ["Mn", "3g", 0.7626, 0, 0.5], ["Ge", "1a", 0, 0, 0], ["Ge", "2d", "1/3", "2/3", 0.5]], "relaxed_in": "r²SCAN", "starting_structure": "a measured one from the Crystallography Open Database"}, "values": {"filled_shells": {"Tm 5d": {"electrons_per_atom": 2.2, "centre_eV": -2.69, "lower_mark_eV": -7.6, "upper_mark_eV": -0.5}, "Mn 3d": {"electrons_per_atom": 5.6, "centre_eV": -3.25, "lower_mark_eV": -4.4, "upper_mark_eV": -1.2}, "Ge 4s": {"electrons_per_atom": 1.4, "centre_eV": -9.27, "lower_mark_eV": -10.1, "upper_mark_eV": -6.3}, "Ge 4p": {"electrons_per_atom": 3.4, "centre_eV": -3.01, "lower_mark_eV": -5.1, "upper_mark_eV": -1.3}}, "states_at_the_fermi_level_per_eV_per_atom": 0.71, "mean_states_per_eV_per_atom_in_ranges_from_the_fermi_level": {"−1.5 to 0 eV": 0.4, "−0.3 to 0 eV": 0.48, "0 to 0.3 eV": 0.72, "0 to 1.5 eV": 0.77}, "shares_at_the_fermi_level_percent": {"Mn 3d": 42, "Tm 5d": 40, "Ge 4p": 7, "Ge 4s": 1, "the rest": 10}, "states_at_the_fermi_level_per_eV_per_atom_of_its_element": {"Tm 5d": 0.85, "Mn 3d": 0.89, "Ge 4s": 0.013, "Ge 4p": 0.14}}, "ground_state": {"method": "r²SCAN", "program": "our DFT code", "energy_above_hull_meV_per_atom": 13, "magnetic_order_without_4f_moments": "antiferromagnetic"}, "notes_on_the_results": {"notes": ["Within 1.5 eV of the Fermi level the density of states, per eV and atom and averaged over about 0.1 eV, is highest (0.98) at +1.45 eV. Within 1.5 eV of the Fermi level it is lowest (0.22) at −0.35 eV.", "The remaining notes are on the crystal's structure and ground state.", "The crystal lies 13 meV per atom above another structure of this formula, a measured one (COD 1533959) in space group Pnma.", "In its magnetic order, a distortion strains the crystal by up to 1.4% and shifts atoms by up to 0.04 Å, which is averaged out in the structure that is given."]}, "run_times": {"this_property": ["Our DFT code, r²SCAN single point with density of states (18 atoms, 135 k-points, 960-point k-mesh for the density of states, spin-polarised): 5.0 min on 16 vCPUs (AMD EPYC)."]}}